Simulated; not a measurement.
{"formula": "Ba6Mn5O15", "space_group": "R32", "property": "band gap and magnetic moments under pressure", "method": {"name": "r²SCAN+U (U = 1.7 eV on Mn), from cells of slightly less and more volume with the shape and atoms relaxed, at 0 K", "program": "dft", "known_error": "In our tests of r²SCAN on nine mostly stiff crystals without moments, the gap's dE/d ln V was on average 1.0 eV from the measured one and its dE/dP 7 meV per GPa, though a soft crystal's error per GPa can be many times that, and those tests say nothing of a magnet's slopes."}, "notes": ["The remaining notes are on the crystal's structure and ground state.", "In our tests on oxides, the gap in r²SCAN with a U missed measured ones by 0.5 eV on average, and was about as often too wide as too narrow.", "r²SCAN+U can choose the wrong magnetic order, or give one to a crystal that really has none."], "caution": "Some of these results are doubtful; see the notes after them.", "values": {"gap_slope_with_pressure_meV_per_GPa": 3.9, "gap_slope_with_log_volume_eV": -0.4, "least_direct_gap_slope_with_log_volume_eV": -0.46, "log_moment_slope_with_log_volume": 0.27, "hydrostatic_bulk_modulus_GPa": 104}, "structure": {"cell": {"a": 10.062, "c": 12.893}, "sites": [["Ba", "9d", 0.6467, 0, 0], ["Ba", "9e", 0.3325, 0, 0.5], ["Mn", "3a", 0, 0, 0], ["Mn", "6c", 0, 0, 0.2069], ["Mn", "6c", 0, 0, 0.4041], ["O", "9e", 0.8548, 0, 0.5], ["O", "18f", 0.007, 0.8532, 0.1257], ["O", "18f", 0.0072, 0.1516, 0.6861]], "relaxed_in": "r²SCAN+U (U = 1.7 eV on Mn)", "starting_structure": "a guess, made by putting other elements into another crystal's structure, and relaxing or resizing it with learned potentials"}, "ground_state": {"method": "r²SCAN+U", "program": "dft", "energy_above_hull_meV_per_atom": 1, "band_gap_eV": 1.77, "magnetic_order": "antiferromagnetic"}, "notes_on_the_results": {"notes": ["With 2% less and more volume (steps of 0.02 in ln V), and the shape and atoms relaxed, in the same magnetic order, the pressure changes by +2.16 and −1.98 GPa, which is a bulk modulus of 104 GPa. Each 1% of volume changes a by 0.37% and c by 0.26%.", "The r²SCAN+U gap changes by +8 meV when squeezed and by −8 meV when stretched, so dE/d ln V is −0.40 eV and dE/dP is 3.9 meV per GPa.", "The least direct gap changes by +9 meV when squeezed and by −9 meV when stretched, so its dE/d ln V is −0.46 eV and its dE/dP is 4.4 meV per GPa.", "The integral of the spin density's size, which is 0.69 μB per atom, changes by −0.54% when squeezed and by +0.55% when stretched, so d ln m/d ln V is 0.27.", "A slope of under 1 eV in the volume is within the method's error, so even its sign is unsure."]}, "run_times": {"this_property": ["r²SCAN+U relaxation in a fixed cell, 5 runs (52 atoms, 4×4×4 k-mesh, spin-polarised): from 31 s (1 step) to 1.8 min (5 steps) on 16 vCPUs (AMD EPYC), summing to 6.1 min.", "r²SCAN+U single point with band energies, 3 runs (52 atoms, 4×4×4 k-mesh, bands at 23 k-points, spin-polarised): 74 to 97 s each on 16 vCPUs (AMD EPYC), summing to 4.2 min.", "Together these used 2.8 vCPU-hours."]}}